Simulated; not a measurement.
{"formula": "Sr2VO4", "space_group": "P2_1/c", "property": "electric field gradients and quadrupole couplings", "method": {"name": "r²SCAN+U (U = 1 eV on V)", "program": "dft", "known_error": "In our tests on 74 crystals, none a known magnet or with a U, 83 quadrupole couplings lay typically 10% from the measured ones, but small ones can be far off, and in four salts with nearly degenerate d orbitals Fe's Mössbauer splittings were mostly 1.6 to 3 times too large."}, "notes": ["The gradients are for atoms at rest. Vzz is the tensor's principal value of largest size. A coupling is the size of eQVzz/h, for the isotope's tabulated quadrupole moment Q (Stone, IAEA, INDC(NDS)-0833, 2021). A site's number counts its element's sites in the structure's order.", "The gradients are those of the magnetic state, whose order, uneven filling of the orbitals or slight distortion can give a site a gradient or an asymmetry that the structure's symmetry forbids. Where it makes a site's atoms differ, the largest is given. An NQR line leaves out the hyperfine field of that order, which would split it.", "The remaining notes are on the crystal's structure and ground state.", "r²SCAN+U can choose the wrong magnetic order, or give one to a crystal that really has none.", "A U can give moments to a compound with one d electron that really has none, as it does the metal SrVO₃, and VO₂, whose ions really pair."], "caution": "Some of these results are doubtful; see the notes after them.", "values": {"sites": {"Sr1": {"Vzz_1e21_V_per_m2": 5.3, "asymmetry": 0.16, "isotope": "87Sr", "quadrupole_coupling_size_MHz": 39.1, "highest_NQR_line_MHz": 6.51}, "Sr2": {"Vzz_1e21_V_per_m2": -4.59, "asymmetry": 0.82, "isotope": "87Sr", "quadrupole_coupling_size_MHz": 33.9, "highest_NQR_line_MHz": 5.33}, "V": {"Vzz_1e21_V_per_m2": -4.92, "asymmetry": 0.07, "Vzz_axis": "at 50° to its shortest bond (to O)", "isotope": "51V", "quadrupole_coupling_size_MHz": 6.18, "highest_NQR_line_MHz": 1.32}, "O1": {"Vzz_1e21_V_per_m2": -2.59, "asymmetry": 0.31, "isotope": "17O", "quadrupole_coupling_size_MHz": 1.6, "highest_NQR_line_MHz": 0.472}, "O2": {"Vzz_1e21_V_per_m2": 1.36, "asymmetry": 0.8, "isotope": "17O", "quadrupole_coupling_size_MHz": 0.843, "highest_NQR_line_MHz": 0.23}, "O3": {"Vzz_1e21_V_per_m2": -1.82, "asymmetry": 0.88, "isotope": "17O", "quadrupole_coupling_size_MHz": 1.13, "highest_NQR_line_MHz": 0.304}, "O4": {"Vzz_1e21_V_per_m2": -2.58, "asymmetry": 0.15, "isotope": "17O", "quadrupole_coupling_size_MHz": 1.6, "highest_NQR_line_MHz": 0.477}}}, "structure": {"cell": {"a": 5.978, "b": 7.307, "c": 10.887, "beta": 116.88}, "sites": [["Sr", "4e", 0.012, 0.0061, 0.2996], ["Sr", "4e", 0.2965, 0.6536, 0.568], ["V", "4e", 0.3513, 0.218, 0.5835], ["O", "4e", 0.1404, 0.1641, 0.1332], ["O", "4e", 0.2694, 0.5148, 0.0719], ["O", "4e", 0.2783, 0.1619, 0.9249], ["O", "4e", 0.3159, 0.7398, 0.814]], "relaxed_in": "r²SCAN+U (U = 1 eV on V)", "starting_structure": "a guess, made by putting other elements into another crystal's structure, and relaxing or resizing it with learned potentials"}, "ground_state": {"method": "r²SCAN+U", "program": "dft", "energy_above_hull_meV_per_atom": 20, "magnetic_order": "antiferromagnetic", "kind_of_order_is_decided_in_this_method": false}, "notes_on_the_results": {"notes": ["Among the atoms of V, Vzz lies along 2 different directions.", "By Löwdin's projections, V's d orbitals hold 3.32 electrons, and dxy + dx²−y² − (dxz + dyz)/2 − dz² is −0.51, with z along the axis of Vzz. These counts move charge from anions to cations, so they compare only between sites with like neighbours, and to about 0.03 electron. A positive imbalance makes Vzz more positive, but uneven p orbitals, which aren't counted, often outweigh it.", "Where the asymmetry is near 1, Vzz's sign and axis say little.", "The remaining notes are on the crystal's structure and ground state.", "Another structure of this formula, a measured one (COD 1008477) in space group I4/mmm, lies 20 meV per atom below the crystal.", "The magnetic order is undecided, since the lowest states are too close to rank with confidence.", "The gap depends on the order: in r²SCAN+U and on the same k-points, another state, with a net moment of 1.0 μB per formula unit, has a gap that is 0.17 eV narrower.", "The electrons with a U may settle in several states, and this is the lowest that a search found in this cell."]}, "run_times": {"this_property": ["r²SCAN+U single point with electric field gradients (28 atoms, 90 k-points, spin-polarised): 66 s on 16 vCPUs (AMD EPYC).", "r²SCAN+U single point (28 atoms, 90 k-points, spin-polarised): 96 s on 16 vCPUs (AMD EPYC).", "Together these used 43 vCPU-minutes."]}}